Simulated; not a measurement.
{"formula": "FeSb2O4", "space_group": "P4_2/mbc", "property": "the optical frequencies, with the atoms that move in each", "method": {"name": "lattice dynamics at Γ, starting from the crystal as relaxed in PBE+U (U = 3.5 eV on Fe)", "program": "our DFT code", "run_in": "PBE+U", "as_run": ["Our DFT code calculated the vibrations at Γ by perturbation theory in PBE+U, for the relaxed crystal, in its magnetic order."], "in_general": "The harmonic frequencies at the zone centre of the primitive cell are calculated in the ground state's own method and magnetic order, for a metal or an insulator. They leave out the longitudinal shift, anharmonicity and the rest of the zone, so they can't show that a crystal is stable. Against 15 or more crystals' measurements, r²SCAN's and HSE06's highest frequency was typically 2 or 3% off, more if soft. Our DFT code gives the force constants, or VASP the forces on displaced atoms, from which our own scripts take them. The scripts impose the crystal's symmetry and the acoustic sum rule, and find the modes."}, "notes": ["Our DFT code calculated the vibrations at Γ by perturbation theory in PBE+U, for the relaxed crystal, in its magnetic order."], "caution": "Some of these results are doubtful; see the notes after them.", "structure": {"cell": {"a": 8.816, "c": 6.042}, "sites": [["Fe", "4d", 0, 0.5, 0.25], ["Sb", "8h", 0.1668, 0.1788, 0], ["O", "8g", 0.18, 0.68, 0.25], ["O", "8h", 0.138, 0.3997, 0]], "relaxed_in": "PBE+U (U = 3.5 eV on Fe)", "starting_structure": "a measured one from the Crystallography Open Database"}, "values": {"lowest_optical_vibration_at_Γ_in_cm⁻¹": -92, "highest_vibration_at_Γ_without_the_longitudinal_shift_in_cm⁻¹": 684}, "notes_on_the_results": {"notes": ["Optical vibrations at Γ in cm⁻¹, each with the element that has the largest share of its kinetic energy: 92i (×2, 92% O), 42 (79% Sb), 45 (×2, 88% Sb), 52 (73% Sb), 65 (81% Sb), 68 (×2, 50% Sb), 73 (×2, 76% Sb), 79 (82% Sb), 83 (53% O), 98 (58% O), 103 (87% Sb), 110 (83% Sb), 113 (92% Sb), 123 (×2, 48% Fe), 127 (52% Fe), 127 (×2, 42% O), 128 (×2, 64% Sb), 147 (71% Sb), 156 (58% O), 161 (83% Sb), 165 (×2, 66% O), 170 (68% O), 171 (84% Sb), 182 (×2, 75% Fe), 183 (92% Sb), 198 (64% Fe), 205 (×2, 52% Fe), 214 (×2, 48% Fe), 226 (×2, 59% O), 228 (87% O), 260 (55% Fe), 283 (74% O), 286 (79% O), 287 (79% O), 291 (×2, 84% O), 319 (×2, 49% O), 319 (61% O), 330 (83% O), 348 (86% O), 353 (81% O), 373 (×2, 87% O), 403 (100% O), 430 (×2, 86% O), 431 (×2, 96% O), 432 (89% O), 443 (92% O), 471 (98% O), 483 (91% O), 515 (×2, 92% O), 518 (93% O), 520 (93% O), 521 (×2, 92% O), 553 (92% O), 577 (94% O), 586 (×2, 92% O), 626 (94% O), 645 (94% O), 651 (×2, 93% O), 668 (92% O), 684 (93% O). In a polar crystal these are the transverse frequencies.", "An imaginary frequency means that in PBE+U the crystal would distort along that vibration. Moving the atoms along the vibration at 92i cm⁻¹ would lower the space group to C2/c or P2_1/c, or further, depending on how its components are combined.", "By site, the lowest vibration's kinetic energy is 60% O2 and 32% O1.", "With an imaginary vibration, no element's frequency in step with its copies is given, nor the root mean square of all."], "on_the_method": {"caveats": ["An imaginary frequency means that in PBE+U the crystal would distort along that vibration."]}}, "run_times": {"this_calculation": ["Our DFT code, PBE+U DFPT Γ-point phonons with their ground state (28 atoms, 45 k-points, spin-polarised): 65 min on 16 vCPUs (Intel Xeon)."]}}